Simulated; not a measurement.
{"formula": "C11H7Br2N5O6", "space_group": "P-1", "property": "orbital make-up of the electronic states", "method": {"name": "r²SCAN+rVV10, with Löwdin's projections of the states", "program": "our DFT code", "known_error": "In our tests on 61 crystals, our DFT code and VASP agreed within 0.05 eV on a centre and 1 point on a share nine times in ten, but another choice of orbitals often changes a share by 10 to 60% of itself, and typically moves a centre by 0.1 eV, or by 0.3 for an early metal's d and 0.7 for a metal's p."}, "notes": ["Our DFT code projects the states on free atoms' orbitals, made orthogonal by Löwdin's method, and our own script averages over energy, so counts and shares are approximate.", "A shell's centre is the mean energy of the middle 80% of its filled states, over all its element's atoms, and its marks are the means around their 10% and 90% points. Its count includes its share of the bonds, so a formally empty shell has one too.", "What a shell has below the lowest energy that is counted, as in the 2s bands of N, O and F, is left out, so its count can be short.", "Energies are from the valence-band top, and states are counted down to −12 eV. A shell may have gaps between its marks, so its centre is a mean and needn't be a level. Weight in a distant band can pull a mark far out, and the centre too.", "The shares of the highest filled and the lowest empty state are means over any states that are degenerate with them. Those within 0.3 eV can differ, since a flatter band nearby can outweigh that state.", "The rest of the states lies in shells that aren't named, such as most elements' outer s, or in no orbital, as between the atoms.", "These states are calculated without spin–orbit coupling, which would split Br 4p."], "caution": "The crystal's structure or ground state is in some doubt; see the notes after the results.", "values": {"filled_shells": {"C 2p": {"electrons_per_atom": 2.4, "centre_eV": -5.75, "lower_mark_eV": -9.7, "upper_mark_eV": -2.0}, "H 1s": {"electrons_per_atom": 0.5, "centre_eV": -6.99, "lower_mark_eV": -9.8, "upper_mark_eV": -4.6}, "O 2p": {"electrons_per_atom": 4.4, "centre_eV": -4.28, "lower_mark_eV": -9.0, "upper_mark_eV": -1.8}, "N 2p": {"electrons_per_atom": 2.9, "centre_eV": -6.08, "lower_mark_eV": -9.9, "upper_mark_eV": -1.5}, "Br 4p": {"electrons_per_atom": 5.0, "centre_eV": -2.56, "lower_mark_eV": -5.8, "upper_mark_eV": -1.3}}, "shares_within_0.3_eV_of_the_valence_band_top_percent": {"C 2p": 41, "N 2p": 31, "Br 4p": 24, "O 2p": 1, "the rest": 2}, "shares_within_0.3_eV_of_the_conduction_band_bottom_percent": {"O 2p": 40, "C 2p": 32, "N 2p": 24, "Br 4p": 1, "the rest": 3}, "shares_of_the_highest_filled_state_percent": {"C 2p": 38, "N 2p": 32, "Br 4p": 28, "O 2p": 1, "the rest": 1}, "shares_of_the_lowest_empty_state_percent": {"O 2p": 38, "C 2p": 36, "N 2p": 23, "Br 4p": 1, "the rest": 3}}, "structure": {"cell": {"a": 7.221, "b": 10.098, "c": 10.752, "alpha": 66.82, "beta": 84.31, "gamma": 91.72}, "sites": [["C", "2i", 0.0074, 0.0231, 0.1478], ["C", "2i", 0.0371, 0.8295, 0.9436], ["C", "2i", 0.0837, 0.7478, 0.6561], ["C", "2i", 0.0814, 0.7422, 0.318], ["C", "2i", 0.089, 0.2026, 0.6672], ["C", "2i", 0.13, 0.065, 0.7509], ["C", "2i", 0.1404, 0.6046, 0.7137], ["C", "2i", 0.1449, 0.4578, 0.1494], ["C", "2i", 0.1826, 0.9739, 0.1321], ["C", "2i", 0.1959, 0.3185, 0.214], ["C", "2i", 0.2142, 0.834, 0.2164], ["H", "2i", 0.0656, 0.3435, 0.9024], ["H", "2i", 0.1105, 0.6341, 0.3833], ["H", "2i", 0.2342, 0.5419, 0.0678], ["H", "2i", 0.2655, 0.0264, 0.7382], ["H", "2i", 0.2905, 0.0419, 0.0542], ["H", "2i", 0.3481, 0.4679, 0.729], ["H", "2i", 0.3993, 0.6389, 0.6055], ["O", "2i", 0.0999, 0.2405, 0.9601], ["O", "2i", 0.1841, 0.4054, 0.4722], ["O", "2i", 0.1874, 0.7819, 0.9288], ["O", "2i", 0.3878, 0.2512, 0.5551], ["O", "2i", 0.4113, 0.6517, 0.2448], ["O", "2i", 0.4733, 0.1265, 0.8624], ["N", "2i", 0.0215, 0.506, 0.8137], ["N", "2i", 0.0793, 0.2171, 0.3093], ["N", "2i", 0.2302, 0.2934, 0.5571], ["N", "2i", 0.3012, 0.5637, 0.6713], ["N", "2i", 0.3977, 0.7826, 0.1979], ["Br", "2i", 0.2512, 0.8982, 0.5254], ["Br", "2i", 0.4331, 0.266, 0.1653]], "relaxed_in": "r²SCAN+rVV10", "starting_structure": "a measured one from the Crystallography Open Database"}, "ground_state": {"method": "r²SCAN+rVV10", "program": "our DFT code", "energy_above_hull_meV_per_atom": 434, "magnetic_order": "none"}, "notes_on_the_results": {"notes": ["The remaining notes are on the crystal's structure and ground state.", "In our tests on crystals of molecules, so narrow a gap in r²SCAN+rVV10 was typically 25 to 40% narrower than HSE06's, which may itself be too narrow."]}, "run_times": {"this_property": ["Our DFT code, r²SCAN+rVV10 single point with density of states (62 atoms, 36 k-points, 288-point k-mesh for the density of states): 2.4 min on 16 vCPUs (AMD EPYC)."]}}